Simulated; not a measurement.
{"material": "amorphous SiO₂/largely crystalline HfO₂ with an oxide layer of 75% Ce and 25% V", "family": "dipole layers between amorphous silica and largely crystalline hafnia", "design": {"dopant": "V", "codopant": "Ce", "share": 75}, "added_cations_1e14_per_cm2": {"Ce": 5.44, "V": 1.81}, "method": "Learned potentials made this structure. NEP89 quenched the two films, and PET-MAD relaxed them, and then, with every mass set to 25 u, melted the middle of the stack at 5000 K, held it at 3200 K for 4.5 ps, cooled it to 1400 K in 9 ps and then to 100 K, and relaxed it. r²SCAN at 500 eV (PAW, Γ point, dipole correction) then relaxed it for up to 12 steps, towards 0.12 eV/Å. Atoms tagged 0 stayed where the potentials put them, and those tagged 2 moved as one body. The undoped stacks' and crystalline oxides' values were calculated beforehand in the DFT code, with the same PAW files. A threshold shift is the vacuum step of a blank, which is the same stack with a layer of HfO₂, less this stack's.", "check_against_measurements": "This method missed its check: for six elements, differences between mean shifts were 0.32 V off, where 0.25 was allowed and predicting no change gives 0.44. That supports a large change's direction, and not its size. The other quantities are unchecked. No measured shift was compared for Ce. No measured shift was compared for V.", "limits": "There is no silicon channel, gate metal or fixed charge, and the layer was put at the interface by hand. The potentials have no explicit long-range electrostatics. PET-MAD's energies favour large dipoles more than r²SCAN's do, so it probably exaggerates differences between layers. The slab's free faces can set its gap. The melt's height is fixed by an assumed volume for each oxide, which the added thickness mostly repeats.", "note": "This is one small glass. Its step scatters from glass to glass by 0.6 to 1.2 V, depending on the layer, so only the mean of many is a prediction. A state's shares are as the DFT code divides it among the atoms, and another division would give other shares.", "zero_of_the_shifts": "The blank only adds HfO₂ to HfO₂, which should shift nothing, yet its vacuum step lies 0.26 ± 0.05 V from that of the stack with no layer, for an unknown cause. So the zero of these shifts is unsure by about that much, and those from the blank were mostly more negative than the measured ones.", "threshold_shift_of_all_cells_V": {"mean": -0.461, "standard_error": 0.061, "cells": 122, "mean_from_the_stack_with_no_layer": -0.198}, "r2SCAN": {"vacuum_step_hafnia_less_silica_eV": -0.857, "slab_gap_eV": 1.228, "highest_filled_state_shares": {"O": 0.72, "Si": 0.0, "Hf": 0.02, "Ce": 0.26, "V": 0.0}, "lowest_empty_state_shares": {"O": 0.04, "Si": 0.0, "Hf": 0.0, "Ce": 0.96, "V": 0.0}, "threshold_shift_V": -0.845, "largest_force_left_eV_per_angstrom": 0.072, "dopants": {"Ce": {"effective_coordination_number": 3.91, "oxygen_bond_angstrom": 2.138, "share_of_its_oxygens_on_Si": 0.55, "share_of_its_oxygens_on_Hf": 0.35}, "V": {"effective_coordination_number": 3.9, "oxygen_bond_angstrom": 1.745, "share_of_its_oxygens_on_Si": 0.11, "share_of_its_oxygens_on_Hf": 0.67}}, "Si_O_Si_bridges": 39, "oxygens_on_one_Si": 18, "O_O_bonds": 0}, "structure_from_the_learned_potentials": {"cell_angstrom": [10.5, 10.5, 29.0], "elements": "O O O O O Si Si Si Si O Si Si O O O O O O O O Si Si O O Si Si O O O O Si O O Si Si O O Si O O Si Si Si Si O Si O O O O O O Si Si O O O Si O O O O O Si O O O O O Si O O Hf O Hf Hf Hf Hf O O O O O O O O O O O Hf O O O O O O O O O O O O O O Hf Hf Hf O O O O O Hf Hf Hf O O O O O Hf Hf Hf Hf Hf Hf O Hf O Hf Hf O O O O O Hf Hf O O Hf O O O O O Ce Ce O O V O O O Ce Ce O V O O O Ce Ce O O O O O O", "tags": "0110100111100100111001010110001111000011111110111000011100000000001110012211112111212112212221211212122112122121212112121221222211221111212221121111111111111111111111111", "positions_angstrom": [[1.5, 6.109, 8.379], [0.034, 1.27, 14.396], [1.078, 8.959, 14.873], [9.453, 1.032, 5.052], [10.412, 5.295, 14.38], [4.208, 8.184, 6.057], [9.647, 2.476, 5.847], [10.48, 6.18, 12.996], [2.164, 8.248, 13.87], [4.308, 9.858, 10.778], [7.083, 4.7, 9.307], [3.072, 6.487, 8.246], [7.533, 4.379, 7.748], [10.279, 4.958, 11.811], [8.498, 3.562, 5.433], [2.8, 2.696, 7.371], [2.211, 1.479, 9.67], [0.375, 3.282, 9.948], [5.474, 9.642, 13.158], [9.347, 2.106, 7.41], [7.524, 4.675, 6.162], [9.783, 4.386, 10.316], [7.769, 8.031, 7.491], [2.978, 3.827, 10.391], [6.704, 9.218, 7.521], [0.109, 6.831, 8.709], [1.382, 7.048, 13.04], [3.265, 4.152, 5.287], [8.193, 6.123, 5.777], [9.105, 8.671, 5.251], [1.782, 2.746, 10.619], [3.291, 5.324, 15.957], [9.026, 0.622, 9.565], [4.258, 4.072, 15.561], [9.963, 10.041, 5.563], [0.976, 9.902, 5.044], [5.645, 8.907, 6.336], [2.952, 1.328, 8.236], [6.417, 0.968, 10.312], [1.4, 2.412, 12.167], [6.031, 0.003, 14.449], [4.157, 10.138, 12.358], [7.958, 0.613, 10.808], [4.268, 4.838, 10.389], [9.706, 5.607, 9.275], [2.338, 2.895, 5.814], [7.891, 9.594, 11.348], [3.734, 6.272, 9.75], [7.112, 6.24, 9.82], [3.351, 7.867, 7.41], [0.69, 3.065, 5.682], [9.98, 10.101, 7.186], [4.397, 5.188, 5.925], [5.283, 10.487, 9.66], [5.984, 9.181, 8.973], [4.84, 4.86, 11.904], [5.934, 4.643, 5.722], [2.359, 10.478, 5.659], [3.961, 5.355, 7.493], [3.424, 9.337, 5.237], [2.252, 0.192, 7.291], [2.692, 1.472, 5.064], [4.458, 0.77, 8.499], [8.807, 7.499, 6.384], [10.143, 7.243, 7.247], [4.354, 6.725, 5.31], [10.333, 7.97, 9.796], [8.22, 3.893, 10.243], [5.55, 4.18, 9.545], [9.003, 0.622, 7.967], [7.481, 0.161, 7.537], [2.738, 9.48, 12.908], [3.961, 4.896, 23.527], [5.111, 3.145, 23.952], [2.339, 8.455, 19.467], [2.562, 2.486, 17.522], [4.219, 10.373, 17.425], [10.054, 1.678, 16.336], [10.361, 3.155, 23.956], [1.78, 4.438, 18.118], [3.489, 1.243, 18.664], [1.255, 3.287, 20.328], [2.669, 3.153, 23.903], [3.339, 6.739, 18.727], [5.432, 4.897, 22.138], [9.185, 6.598, 20.128], [1.418, 6.631, 20.329], [5.43, 8.398, 22.136], [10.358, 10.154, 23.951], [7.886, 9.816, 16.986], [7.916, 10.152, 23.901], [7.958, 8.402, 21.944], [5.432, 1.4, 22.133], [8.329, 1.259, 17.541], [2.666, 10.15, 23.899], [3.427, 7.783, 14.738], [0.353, 8.373, 18.458], [2.71, 1.405, 21.944], [9.174, 2.677, 19.747], [2.708, 8.404, 21.939], [4.315, 3.138, 16.852], [5.108, 10.149, 23.948], [5.106, 6.647, 23.951], [4.134, 9.288, 19.589], [5.944, 8.52, 19.339], [1.296, 10.155, 22.426], [0.918, 5.079, 16.238], [7.959, 4.901, 21.946], [10.357, 6.651, 23.952], [8.888, 3.063, 15.486], [7.914, 6.655, 23.902], [8.438, 1.657, 11.913], [6.55, 3.149, 22.426], [7.536, 1.286, 19.527], [1.3, 3.155, 22.428], [6.644, 10.148, 20.395], [6.202, 6.555, 20.193], [7.961, 1.404, 21.945], [0.673, 1.69, 18.036], [7.918, 3.152, 23.903], [2.671, 5.119, 19.752], [3.959, 8.398, 23.524], [9.209, 8.402, 23.529], [9.524, 8.559, 19.917], [6.546, 6.648, 22.427], [9.212, 4.901, 23.53], [2.665, 6.654, 23.895], [3.964, 1.398, 23.527], [6.961, 6.714, 15.937], [3.609, 7.275, 16.654], [6.547, 10.15, 22.426], [0.18, 8.404, 22.139], [1.168, 10.032, 20.315], [7.028, 4.806, 18.26], [9.22, 7.122, 12.696], [6.249, 0.076, 18.068], [9.213, 1.404, 23.53], [0.301, 1.42, 19.915], [0.182, 1.407, 22.14], [2.71, 4.899, 21.942], [1.295, 6.653, 22.423], [1.482, 6.996, 16.53], [4.523, 4.441, 19.329], [0.18, 4.903, 22.137], [9.934, 10.097, 16.61], [3.646, 3.26, 14.272], [5.71, 3.206, 12.992], [8.387, 7.667, 10.789], [2.58, 0.948, 16.186], [7.741, 4.132, 13.321], [6.148, 4.776, 19.634], [5.735, 4.4, 15.009], [9.498, 7.64, 16.119], [4.837, 0.106, 15.519], [2.286, 1.479, 14.12], [9.763, 4.784, 19.575], [1.216, 3.107, 15.868], [0.317, 8.47, 16.467], [9.192, 0.112, 19.877], [2.686, 8.996, 17.457], [3.988, 1.23, 12.622], [7.822, 5.132, 15.715], [9.436, 2.906, 13.302], [6.614, 3.137, 20.259], [7.308, 9.798, 15.138], [9.773, 5.022, 17.326], [6.471, 1.506, 13.963], [5.246, 8.301, 17.405], [7.973, 8.518, 18.602]]}, "structure_after_r2SCAN": {"cell_angstrom": [10.5, 10.5, 29.0], "elements": "O O O O O Si Si Si Si O Si Si O O O O O O O O Si Si O O Si Si O O O O Si O O Si Si O O Si O O Si Si Si Si O Si O O O O O O Si Si O O O Si O O O O O Si O O O O O Si O O Hf O Hf Hf Hf Hf O O O O O O O O O O O Hf O O O O O O O O O O O O O O Hf Hf Hf O O O O O Hf Hf Hf O O O O O Hf Hf Hf Hf Hf Hf O Hf O Hf Hf O O O O O Hf Hf O O Hf O O O O O Ce Ce O O V O O O Ce Ce O V O O O Ce Ce O O O O O O", "tags": "0110100111100100111001010110001111000011111110111000011100000000001110012211112111212112212221211212122112122121212112121221222211221111212221121111111111111111111111111", "positions_angstrom": [[1.5, 6.109, 8.379], [-0.136, 1.106, 14.234], [0.87, 8.763, 14.73], [9.453, 1.032, 5.052], [10.246, 5.178, 14.285], [4.208, 8.184, 6.057], [9.647, 2.476, 5.847], [10.354, 6.069, 12.915], [1.997, 8.105, 13.747], [4.166, 9.726, 10.645], [7.031, 4.676, 9.284], [3.072, 6.487, 8.246], [7.533, 4.379, 7.748], [10.212, 4.866, 11.748], [8.498, 3.562, 5.433], [2.8, 2.696, 7.371], [2.187, 1.472, 9.653], [0.352, 3.292, 9.839], [5.281, 9.484, 13.017], [9.347, 2.106, 7.41], [7.524, 4.675, 6.162], [9.736, 4.36, 10.242], [7.769, 8.031, 7.491], [2.936, 3.818, 10.398], [6.704, 9.218, 7.521], [0.111, 6.836, 8.708], [1.263, 6.894, 12.896], [3.265, 4.152, 5.287], [8.193, 6.123, 5.777], [9.105, 8.671, 5.251], [1.724, 2.741, 10.575], [3.096, 5.122, 15.815], [8.977, 0.597, 9.568], [4.072, 3.88, 15.416], [9.963, 10.041, 5.563], [0.976, 9.902, 5.044], [5.645, 8.907, 6.336], [2.952, 1.328, 8.236], [6.33, 0.888, 10.335], [1.277, 2.386, 12.096], [5.837, -0.153, 14.305], [3.968, 9.993, 12.223], [7.888, 0.578, 10.799], [4.227, 4.83, 10.386], [9.675, 5.628, 9.26], [2.338, 2.895, 5.814], [7.874, 9.569, 11.365], [3.722, 6.27, 9.751], [7.053, 6.224, 9.759], [3.351, 7.867, 7.41], [0.69, 3.065, 5.682], [9.98, 10.101, 7.186], [4.397, 5.188, 5.925], [5.219, 10.416, 9.642], [5.983, 9.143, 8.965], [4.8, 4.855, 11.892], [5.934, 4.643, 5.722], [2.359, 10.478, 5.659], [3.961, 5.355, 7.493], [3.424, 9.337, 5.237], [2.252, 0.192, 7.291], [2.692, 1.472, 5.064], [4.458, 0.77, 8.499], [8.807, 7.499, 6.384], [10.143, 7.243, 7.247], [4.354, 6.725, 5.31], [10.317, 7.973, 9.793], [8.178, 3.875, 10.195], [5.504, 4.144, 9.542], [9.003, 0.622, 7.967], [7.481, 0.161, 7.537], [2.55, 9.333, 12.772], [3.72, 4.646, 23.344], [4.87, 2.895, 23.768], [2.109, 8.221, 19.301], [2.36, 2.269, 17.392], [3.989, 10.162, 17.261], [9.846, 1.44, 16.18], [10.12, 2.905, 23.772], [1.565, 4.211, 17.965], [3.289, 1.03, 18.524], [1.016, 3.038, 20.148], [2.428, 2.903, 23.719], [3.12, 6.511, 18.576], [5.19, 4.647, 21.954], [8.94, 6.348, 19.974], [1.168, 6.388, 20.146], [5.189, 8.148, 21.952], [10.116, 9.904, 23.767], [7.659, 9.558, 16.812], [7.674, 9.902, 23.718], [7.716, 8.152, 21.76], [5.191, 1.15, 21.95], [8.111, 1.011, 17.36], [2.425, 9.9, 23.715], [3.257, 7.634, 14.609], [0.105, 8.137, 18.282], [2.469, 1.155, 21.76], [8.936, 2.438, 19.58], [2.467, 8.154, 21.755], [4.095, 2.904, 16.675], [4.867, 9.899, 23.765], [4.864, 6.397, 23.767], [3.89, 9.067, 19.433], [5.691, 8.291, 19.183], [1.055, 9.905, 22.242], [0.722, 4.859, 16.137], [7.718, 4.651, 21.763], [10.116, 6.401, 23.768], [8.77, 2.914, 15.377], [7.673, 6.405, 23.718], [8.304, 1.678, 11.862], [6.308, 2.899, 22.243], [7.295, 1.041, 19.332], [1.058, 2.905, 22.244], [6.404, 9.916, 20.212], [5.956, 6.309, 20.024], [7.72, 1.154, 21.762], [0.445, 1.507, 17.871], [7.677, 2.902, 23.719], [2.444, 4.893, 19.595], [3.717, 8.148, 23.341], [8.968, 8.152, 23.346], [9.268, 8.315, 19.744], [6.304, 6.398, 22.243], [8.971, 4.651, 23.347], [2.423, 6.404, 23.711], [3.723, 1.148, 23.343], [6.673, 6.628, 15.825], [3.405, 7.064, 16.505], [6.306, 9.9, 22.242], [-0.061, 8.154, 21.956], [0.931, 9.795, 20.13], [6.779, 4.585, 18.091], [9.094, 7.011, 12.607], [6.037, -0.164, 17.883], [8.971, 1.154, 23.347], [0.065, 1.168, 19.741], [-0.059, 1.157, 21.956], [2.468, 4.649, 21.758], [1.053, 6.403, 22.239], [1.271, 6.78, 16.366], [4.28, 4.197, 19.154], [-0.061, 4.653, 21.954], [9.717, 9.865, 16.444], [3.507, 3.1, 14.095], [5.606, 3.096, 12.896], [8.333, 7.662, 10.714], [2.358, 0.724, 16.065], [7.6, 4.06, 13.278], [5.905, 4.538, 19.469], [5.566, 4.231, 14.926], [9.268, 7.425, 15.955], [4.634, -0.054, 15.364], [2.127, 1.324, 13.994], [9.512, 4.529, 19.417], [1.052, 2.91, 15.676], [0.098, 8.248, 16.317], [8.955, -0.133, 19.69], [2.454, 8.775, 17.301], [3.801, 1.08, 12.472], [7.613, 5.088, 15.578], [9.354, 2.864, 13.265], [6.383, 2.898, 20.071], [7.115, 9.612, 14.961], [9.568, 4.848, 17.226], [6.294, 1.345, 13.837], [4.998, 8.105, 17.264], [7.724, 8.274, 18.447]]}, "run_times": ["melt and quench of 2 cells with the learned potential PET-MAD, 64 runs (169 atoms): 2,076 to 7,426 s each on 4 vCPUs (AMD EPYC, Intel Xeon).", "r²SCAN relaxation, 126 runs (169 atoms): 527 to 4,284 s each on 16 vCPUs (AMD EPYC, Intel Xeon).", "HSE06 single point, 4 runs (169 atoms): 1,064 to 1,341 s each on 16 vCPUs (AMD EPYC, Intel Xeon).", "r²SCAN relaxation, with no result as it passed its time limit: 21,604 s on 16 vCPUs (Intel Xeon)."]}